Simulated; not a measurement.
{"molecule": "CClBrI", "what": "The cross section and rate for the ionisation of bromochloroiodomethyl radical by electrons, with its polarisability, in the gas", "formula": "CBrClI", "about": "Each species is calculated as one molecule in vacuum, in its lowest form found. Molecules are chosen to fill series, and some have never been made.", "series": ["The ions of CBrIX, in the gas", "The ions of CClIX, in the gas", "The ions of CClBrX, in the gas", "The ions of CClₙBrI, in the gas", "The ions of CClBrₙI, in the gas", "The ions of CClBrIₙ, in the gas"], "method": {"structure": "The lowest form found of the neutral, a doublet, from starts that the learned potential OrbMol-v2 proposed. It was relaxed in ωB97X-D3(BJ), in PySCF.", "cross_section": "The binary-encounter-Bethe (BEB) model of Kim and Rudd (Phys. Rev. A 50, 3954), a formula with no fitted constant, on the binding and kinetic energies of Hartree–Fock orbitals from PySCF 2.15.1. Those are in def2-TZVP. The level with the largest share (87%) of the orbital that ωB97X-D3(BJ)'s ion lacks is moved to ωB97M-V's vertical ionisation energy, as is any that lies above that, and the others keep Hartree–Fock's energies, which are often too deep. The rates depend strongly on those levels, so they're rougher than the peak. It's the total over all the ions that a collision gives, but leaves out excitation followed by autoionisation. Orbitals of like energies are listed together. Atoms beyond Ne have that basis uncontracted, and SBKJC core potentials, after Huo and Kim (Chem. Phys. Lett. 319, 576). Ionisation from those cores is left out.", "on_G₀W₀'s_levels": "The same sum, on ωB97X-D3(BJ)'s orbitals in that basis, with their binding energies from PySCF's G₀W₀ (density-fitted, by analytic continuation), and with no level moved. Each estimates a band of the photoelectron spectrum, without spin–orbit coupling, though beyond about 20 eV a real band often breaks up into satellites. Levels that DFT puts deeper than 40 eV only keep DFT's energies, and are marked so. A level's make-up is Löwdin's, in the free atoms' orbitals. Each spin has levels of its own, which only roughly stand for the ion's multiplets.", "dipole_and_polarisability": "ωB97M-V without its VV10 term, in PySCF, with all electrons in x2c-TZVPPall and diffuse functions. The polarisability is the electronic part alone, from the dipole in small static fields."}, "checks_against_measurements": ["On 13 measured peak cross sections of main-group molecules (etchants, CO2 and halides of Si, Ga, Ge and Sn), BEB on Hartree–Fock's levels is off by a mean of 1.54 Å² (20.6%), and it misses the limits that were set beforehand (20% in values, 50% in their differences, and 85% of those with the right sign). Its mean signed error is -9.8%, and its largest is 3.71 Å². Its differences between related molecules are 38% off, and 10 of the 11 that are clearly not zero have the right sign. On those 13, BEB on G₀W₀'s levels is off by 22.7%, and misses the limits too. On 7 more (alcohols, oxides of nitrogen and C2H2), which are too few to judge, the two are off by 12.5% and 20.6%, or 16.1% and 19.5% with a rough value for SiMe4.", "The rates, and the cross sections away from the peak, aren't checked.", "On 240 measured photoelectron bands up to 20 eV, of 50 small closed-shell molecules with no metal (matched in order), G₀W₀ is off by a mean of 0.24 eV (1.6%) and at most 1.0 eV, which passes the limit of 3% that was set beforehand. On 58 measured first bands of closed shells, many with heavy atoms, G₀W₀ is off by a mean of 0.15 eV (1.3%) and at most 0.5 eV, which passes the limit of 3% that was set beforehand. Radicals' aren't checked.", "On 16 measured polarisabilities (of hydrides, halides, three metallocenes and OsO4), ωB97M-V is off by a mean of 0.31 Å³ (3.6%), which passes the limit of 6% that was set beforehand, as do its trends. It had no case like this one, so this counts as unchecked."], "vertical_ionisation_energy_eV": {"ωB97M-V": 7.97, "PBE0-D3(BJ)": 8.0, "r²SCAN-D4": 7.92, "B2GP-PLYP-D3(BJ)": 7.88, "CCSD(T)": 7.93}, "Hartree–Fock_orbitals_[binding_eV,kinetic_eV,electrons]": [[9.4, 27.3, 1, "moved to the ionisation energy"], [10.6, 15.2, 3], [11.3, 18.1, 1], [12.0, 19.4, 3], [12.5, 24.3, 2], [12.9, 22.1, 1], [14.2, 20.5, 1], [15.7, 20.8, 1], [16.1, 21.8, 1], [16.2, 24.7, 1], [16.7, 25.5, 2], [20.3, 27.5, 1], [21.7, 26.9, 1], [25.8, 13.7, 1], [26.2, 16.0, 1], [29.5, 15.6, 2], [32.3, 18.3, 1], [33.0, 21.1, 1], [309.7, 436.3, 2]], "BEB_cross_section_Å²": {"8 eV": 0.00398, "10 eV": 0.26, "12 eV": 0.911, "15 eV": 2.94, "20 eV": 6.23, "30 eV": 10.4, "50 eV": 13.3, "70 eV": 13.5, "100 eV": 12.7, "200 eV": 9.57, "500 eV": 5.38, "1000 eV": 3.2}, "its_peak": {"eV": 64, "Å²": 13.6}, "BEB_rate_coefficient_for_Maxwellian_electrons_m³_per_s": {"kT = 2 eV": {"value": 5.6e-16, "with_the_methods'_highest_and_lowest_ionisation_energies": [5.5e-16, 5.7e-16]}, "kT = 3 eV": {"value": 3.9e-15, "with_the_methods'_highest_and_lowest_ionisation_energies": [3.9e-15, 4e-15]}, "kT = 5 eV": {"value": 2.3e-14, "with_the_methods'_highest_and_lowest_ionisation_energies": [2.3e-14, 2.3e-14]}, "kT = 10 eV": {"value": 1.1e-13, "with_the_methods'_highest_and_lowest_ionisation_energies": [1.1e-13, 1.1e-13]}}, "on_G₀W₀'s_levels": {"G₀W₀_levels_[binding_eV,kinetic_eV,electrons,make-up]": [[8.3, 31.4, 1, "40% C 2p, 25% I 5p"], [10.2, 16.0, 3, "78% I 5p"], [10.7, 16.6, 1, "66% I 5p, 24% Br 4p"], [11.4, 19.6, 3, "67% Br 4p"], [11.9, 24.0, 2, "64% Cl 3p"], [12.0, 21.5, 1, "46% Br 4p, 45% Cl 3p"], [13.5, 20.3, 1, "52% Cl 3p, 25% C 2p"], [14.6, 22.3, 2, "36% C 2p, 30% Cl 3p"], [15.0, 22.1, 1, "28% C 2p, 24% Cl 3p"], [15.4, 25.7, 2, "30% Cl 3p, 26% Br 4p"], [18.7, 28.7, 1, "22% Cl 3p, 22% C 2s"], [19.3, 29.0, 1, "22% C 2s"], [22.6, 14.2, 2, "64% I 5s"], [25.3, 15.7, 2, "56% Br 4s, 22% Cl 3s"], [27.7, 19.9, 2, "45% Cl 3s, 26% C 2s"], [283.5, 435.8, 2, "100% C 1s", "DFT's"]], "BEB_cross_section_Å²": {"10 eV": 0.189, "12 eV": 1.1, "15 eV": 3.44, "20 eV": 7.14, "30 eV": 11.7, "50 eV": 14.7, "70 eV": 14.9, "100 eV": 13.9, "200 eV": 10.4, "500 eV": 5.81, "1000 eV": 3.45}, "its_peak": {"eV": 62, "Å²": 15.0}, "BEB_rate_coefficient_for_Maxwellian_electrons_m³_per_s": {"kT = 2 eV": 6.1e-16, "kT = 3 eV": 4.5e-15, "kT = 5 eV": 2.6e-14, "kT = 10 eV": 1.2e-13}, "agreement": "Its first level, at 8.25 eV, is 3% above ωB97M-V's vertical ionisation energy without its spin–orbit shift. Its peak is 10% above that on Hartree–Fock's levels, and its rate at kT = 3 eV is 14% above theirs."}, "in_ωB97M-V": {"dipole_moment_D": 0.42, "mean_polarisability_Å³": 12.5}, "atoms_in_ωB97X-D3(BJ)_Å": "C 0.000 0.000 0.000; Cl -0.317 0.951 -1.366; Br -1.219 0.079 1.397; I 1.934 -0.528 0.410", "run_times": ["ωB97X-D3(BJ) relaxations of a neutral species, with its vibrations, and its single points in four functionals and with spin–orbit coupling, and its ions at that structure, its Hartree–Fock orbitals and its dipole in small fields, in PySCF (4 atoms): 572 s on 4 vCPUs (AMD EPYC).", "ωB97X-D3(BJ) single points of a neutral and its cation, with the neutral's Hartree–Fock orbitals and G0W0 levels, in PySCF (4 atoms): 111 s on 4 vCPUs (AMD EPYC)."]}